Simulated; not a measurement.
{"formula": "ReOF4", "space_group": "C2/c", "property": "surface energy and band edges", "of": {"face": "(0 0 1)", "termination": "F (out of ReF2), with O at 0.09 Å, F at 0.19 Å, Re at 0.95 Å, 2 F at 2.15 Å, F at 2.43 Å, F at 2.95 Å, ReF (out of ReF2) at 3.75 Å, F at 4.70 Å, O at 4.84 Å, O at 5.41 Å, F at 5.55 Å, ReF2 at 6.52 Å, O at 6.64 Å, F at 6.74 Å, F at 7.30 Å, Re at 7.50 Å, F at 7.82 Å, 2 F at 8.10 Å, 2 F at 8.70 Å, F at 8.98 Å, Re at 9.30 Å, F at 9.50 Å, F at 10.06 Å, O at 10.16 Å, ReF2 at 10.28 Å and F at 11.25 Å beneath it as cut"}, "method": {"name": "r²SCAN+rVV10 on a slab, with HSE06 for the band edges that are marked so", "program": "dft", "known_error": "Magnets with a gap are untested, and on ten faces of other crystals ionisation energies were on average 0.8 eV too low in r²SCAN and 0.4 eV off in HSE06, and up to 1.7 and 1.1 too low."}, "notes": ["The slab was started in the crystal's magnetic order, and no other was tried at the face.", "Layers, chains or molecules can stay where the learned potential left them, with forces under the limit, so the outer atoms' moves are unsure.", "The moments are sizes, for each element's outermost atoms, however deep those lie. Each is within a sphere whose radius is about 0.4 of its atom's shortest bond, so a change in that bond at the face changes the value by that alone.", "The cut isn't flat, but goes round some atoms.", "The cut breaks no bond between nearest neighbours.", "The slab's atoms weren't shaken in DFT, so any distortion that orders the orbitals at the face may have been missed. In our tests with a U on six faces whose ions have a choice of orbitals, shaking lowered two surface energies, by 12 and 23%.", "The slab is bare and stoichiometric. A learned potential (PET-OMat) chose its cut and starting positions, from which r²SCAN+rVV10 relaxed it, with its middle held. A reconstruction may have been missed.", "The remaining notes are on the crystal's structure and ground state.", "Without a U, the gap in r²SCAN+rVV10 of a compound with moments on an open d shell can be several times too narrow.", "With spin–orbit coupling a gap in r²SCAN+rVV10 is usually too narrow, so it needn't be nearer the real one than the gap without.", "The magnetic orders were compared without spin–orbit coupling, which is strong on Re, and can change which is lowest.", "r²SCAN+rVV10 can choose the wrong magnetic order, or give one to a crystal that really has none."], "caution": "The crystal's structure or ground state is in some doubt; see the notes after the results.", "structure": {"cell": {"a": 18.203, "b": 5.491, "c": 14.286, "beta": 113.59}, "sites": [["Re", "8f", 0.1102, 0.0867, 0.181], ["Re", "8f", 0.136, 0.4126, 0.8921], ["O", "8f", 0.1309, 0.1284, 0.6152], ["O", "8f", 0.1772, 0.375, 0.4782], ["F", "8f", 0.0015, 0.1453, 0.1084], ["F", "8f", 0.0373, 0.3544, 0.8973], ["F", "8f", 0.0794, 0.3862, 0.2739], ["F", "8f", 0.0794, 0.1123, 0.7715], ["F", "8f", 0.1306, 0.3662, 0.1231], ["F", "8f", 0.1724, 0.1302, 0.9676], ["F", "8f", 0.2096, 0.3591, 0.834], ["F", "8f", 0.2051, 0.1409, 0.2941]], "relaxed_in": "r²SCAN+rVV10", "starting_structure": "a measured one from the Crystallography Open Database", "slab": {"atoms": 96, "thickness_A": 26.2, "surface_cell": {"a": 5.49, "b": 9.51, "gamma": 106.8}}}, "values": {"surface_energy_J_per_m2": 0.22, "ionisation_energy_eV": 6.94, "electron_affinity_eV": 5.37, "ionisation_energy_hse06_eV": 8.05, "electron_affinity_hse06_eV": 4.98, "gap_at_face_eV": 1.57, "tensile_surface_stress_averaged_over_directions_N_per_m": 0.1, "outer_atoms_move_out_from_slab_middle_A": {"F": -0.07}, "moment_within_spheres_of_topmost_atoms_μB": {"Re": 0.34}, "their_moment_within_spheres_in_the_crystal_μB": {"Re": 0.34}}, "ground_state": {"method": "r²SCAN+rVV10", "program": "dft", "energy_above_hull_meV_per_atom": 0, "magnetic_order": "antiferromagnetic", "kind_of_order_is_decided_in_this_method": false}, "notes_on_the_results": {"notes": ["The values leave out spin–orbit coupling, which takes the crystal's gap from 1.57 to 1.46 eV, and can move both band edges.", "Another cut of this face gives 0.13 J/m².", "The remaining notes are on the crystal's structure and ground state.", "Its volume ends 8% smaller than in the measured structure from which it began. The calculation leaves out thermal and zero-point expansion.", "The magnetic order is undecided, since the lowest states are too close to rank with confidence.", "The ground state's band edges weren't searched for again with spin–orbit coupling, so its gap with that may be too wide."]}, "run_times": {"this_property": ["The learned potential PET-OMat, first guess at the structure, which DFT may not use (48 atoms): 11 s on 4 vCPUs (Intel Xeon).", "The learned potential PET-OMat, screening and relaxations of candidate slabs, 4 runs: from 2.8 min (at most 96 atoms, 1 face) to 12 min (at most 200 atoms, 8 faces) on 16 vCPUs, summing to 26 min.", "r²SCAN+rVV10 relaxation in a fixed cell, 12 runs (spin-polarised, cell with vacuum): from 48 s (48 atoms, 9 k-points, 8 steps) to 10 min (96 atoms, 9 k-points, 21 steps) on 16 vCPUs, summing to 49 min.", "r²SCAN+rVV10 single point, 22 runs (spin-polarised): from 20 s (96 atoms, 3 k-points, cell with vacuum) to 5.7 min (144 atoms, 8 k-points, cell with vacuum) on 16 vCPUs, summing to 41 min.", "r²SCAN+rVV10 single point with band energies, 7 runs (spin-polarised): from 34 s (48 atoms, 16 k-points, bands at 1 k-point) to 15 min (144 atoms, 8 k-points, bands at 18 k-points, cell with vacuum) on 16 vCPUs (Intel Xeon), summing to 57 min.", "HSE06 single point with band energies (48 atoms, 16 k-points, bands at 1 k-point, spin-polarised): 2.3 min on 32 vCPUs (Intel Xeon).", "HSE06 single point, 6 runs (spin-polarised, cell with vacuum): from 2.8 min (48 atoms, 9 k-points) to 7.0 min (96 atoms, 3 k-points) on 16 vCPUs, summing to 27 min.", "Together these used 55 vCPU-hours.", "These runs were for 6 cuts of its faces together."]}}